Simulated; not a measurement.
{"formula": "Mg3CrN4", "space_group": "Pmn2_1", "property": "elastic stiffness", "method": {"name": "r²SCAN, from the stresses under strains of about 1% with the atoms relaxed, at 0 K", "program": "dft", "known_error": "In our tests of r²SCAN on semiconductors and insulators without moments, the bulk modulus was typically 6% from the measured one (167 crystals), and the shear modulus 4%, mostly too high (57)."}, "notes": ["The constants are the independent ones, in Voigt's notation, with x along a and y in the plane of a and b.", "The first three moduli are a polycrystal's, as Hill's means of Reuss's and Voigt's bounds, and they give the sound speeds and the Debye temperature. The hydrostatic bulk modulus is a single crystal's, in the limit of zero pressure. The minimum conductivity is Cahill's estimate of what vibrations alone would carry in the same solid fully disordered, at high temperature, and isn't the crystal's.", "An elastically stable crystal can still have unstable vibrations.", "The remaining notes are on the crystal's structure and ground state.", "The gap in r²SCAN is typically 20 to 30% too narrow, by our tests."], "structure": {"cell": {"a": 6.556, "b": 5.678, "c": 5.147}, "sites": [["Mg", "2a", 0, 0.1525, 0], ["Mg", "4b", 0.247, 0.3282, 0.4983], ["Cr", "2a", 0, 0.8259, 0.4885], ["N", "2a", 0, 0.1176, 0.5916], ["N", "2a", 0, 0.8214, 0.1561], ["N", "4b", 0.2215, 0.6821, 0.5934]], "relaxed_in": "r²SCAN", "starting_structure": "a calculated one from the Alexandria database"}, "values": {"bulk_modulus_GPa": 135, "shear_modulus_GPa": 59.8, "young_modulus_GPa": 156, "poisson_ratio": 0.31, "elastically_stable": true, "elastic_constants_GPa": {"C11": 222, "C12": 106, "C13": 97.9, "C22": 226, "C23": 95.2, "C33": 178, "C44": 67.1, "C55": 71.6, "C66": 54.6}, "density_g_per_cm3": 3.14, "hydrostatic_bulk_modulus_GPa": 134, "bulk_modulus_bounds_GPa": [134, 136], "shear_modulus_bounds_GPa": [59.2, 60.5], "universal_anisotropy_index": 0.13, "bulk_over_shear_modulus": 2.25, "young_moduli_along_x_y_z_GPa": [152, 158, 121], "linear_compressibilities_along_x_y_z_per_TPa": [2.02, 2.03, 3.43], "longitudinal_sound_speed_km_per_s": 8.27, "transverse_sound_speed_km_per_s": 4.37, "mean_sound_speed_km_per_s": 4.88, "debye_temperature_K": 635, "minimum_lattice_thermal_conductivity_W_per_m_K": 1.8}, "ground_state": {"method": "r²SCAN", "program": "dft", "energy_above_hull_meV_per_atom": 0, "magnetic_order": "none"}, "run_times": {"this_property": ["r²SCAN relaxation in a fixed cell for the elastic constants, 7 runs (16 atoms, 96 k-points): from 8 s (2 steps) to 28 s (5 steps) on 16 vCPUs (AMD EPYC), summing to 2.5 min."]}}